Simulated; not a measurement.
{"formula": "Ga5As2PS3", "space_group": "Pmm2", "property": "second-order optical susceptibility", "method": {"name": "r²SCAN perturbation theory to third order, for the electrons at low frequency with the ions held", "program": "The DFT code, with our own scripts for the figures over directions", "known_error": "In our tests on 17 crystals with gaps over 1.5 eV in r²SCAN, a main entry was typically 15% from the one measured with infrared light and at worst 3 times it, in NaNO₂, and small entries were far rougher."}, "notes": ["The response has local fields but no excitons, and keeps r²SCAN's own gap, which is about 1.6 eV on its k-mesh, though a mesh can miss the band edges.", "d is half of χ⁽²⁾, in Voigt's notation with x, y and z along a, b and c. Symmetry, and Kleinman's at low frequency, gives the entries that aren't listed, and all change sign in the inverted crystal.", "A powder's d is Kurtz and Perry's root mean square over orientations, which ignores phase matching. The largest d is a size, without its sign.", "A direction in square brackets is a lattice vector's.", "The remaining notes are on the crystal's structure and ground state.", "The gap in r²SCAN is typically 20 to 30% too narrow, by our tests."], "structure": {"cell": {"a": 3.853, "b": 11.556, "c": 5.521}, "sites": [["Ga", "1a", 0, 0, 0], ["Ga", "2g", 0, 0.3448, 0.0127], ["Ga", "2h", 0.5, 0.1686, 0.4881], ["As", "2g", 0, 0.174, 0.7508], ["P", "1c", 0.5, 0, 0.2465], ["S", "1b", 0, 0.5, 0.7801], ["S", "2h", 0.5, 0.3373, 0.2628]], "relaxed_in": "r²SCAN", "starting_structure": "a calculated one, made by putting other elements into a structure from the Materials Project or the Crystallography Open Database and relaxing it with the learned potential PET-OMat"}, "values": {"powder_d_pm_per_V": 28.8, "largest_d_with_pump_and_harmonic_polarised_alike_pm_per_V": 40.8, "light_polarised_for_that_d": "along [201]", "d_pm_per_V": {"d31": 34.7, "d32": -33.3, "d33": 3.65}, "refractive_indices_for_light_polarised": {"along a": 2.797, "along b": 2.721, "along c": 2.759}, "miller_ratio_pm_per_V": 0.1}, "ground_state": {"method": "r²SCAN", "program": "dft", "energy_above_hull_meV_per_atom": 17, "magnetic_order": "none"}, "notes_on_the_results": {"notes": ["Miller's ratio is the powder's d over the cube of the mean linear susceptibility. The run bounds its own numerical error at 0.06 pm/V in an entry of d."]}, "run_times": {"this_property": ["r²SCAN DFPT Raman tensors and χ⁽²⁾ with their ground state (11 atoms, 48 k-points, 700-point k-mesh for the density and further k-points of its own for the field's response): 7.6 min on 16 vCPUs (AMD EPYC)."]}}